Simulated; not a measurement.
{"film": "amorphous In–Ga–Zn oxide (In:Ga:Zn = 1:1:2)", "defect": "an oxygen vacancy", "method": "Plane-wave PAW DFT in VASP 6.6.1, with the potentials In_d, Ga_d_GW, Zn, O and H, at 450 eV, in a periodic amorphous cell of about 72 metal atoms, made self-consistent at the one k-point (¼, ¼, ¼). Each run begins with a rough one in PBEsol, which in a charged cell gives a BRMIX warning, as it starts from neutral atoms. Every run is a single point at a structure that r²SCAN relaxed in our DFT code, in a cell that a learned potential had quenched. A defect's structure is a minimum from a search about one site. It needn't be the lowest there, nor its charge the stable one. The cell has one defect for about 100 O, and a uniform background cancels any charge. Its O are matched to the perfect film's by the least movement, which also names any vacant site, and a distance from the defect is from the nearest of that site and its H. r²SCAN and LAK are meta-GGAs, and HSE06 is a screened hybrid. A hyperfine coupling, as ESR or ENDOR sees it, is between the cell's one unpaired electron and a nucleus, with the atoms at rest, scalar relativity and no spin–orbit coupling. It has an isotropic (Fermi contact) part and a dipolar one, and its principal values include both. The core's polarisation is included for O, and left out for the metals. The nuclear g-factors are 5.586 for ¹H, −0.758 for ¹⁷O, 1.231 for ¹¹⁵In, 1.344 for ⁶⁹Ga and 0.350 for ⁶⁷Zn, from PySCF's table. An atom's spin is that within its own sphere, so the atoms' spins add up to less than one, and H's small sphere holds only about 37% of a neutral H atom's. The spread is the share of the atoms over which the spin lies, by the participation ratio of their spins' sizes. The pattern's standard deviation is that in field of all the ESR lines together, resolved splittings included, from the couplings of all the cell's In, Ga and H, taken as those isotopes, over all directions, at a g of 2 and in a much greater field. It isn't one line's width, and where one nucleus gives most of it, ESR may see separate lines. In, Ga and Zn count as bonded to O within 2.65, 2.35 and 2.5 Å, and to H within 2.45, 2.2 and 2.25, and H to O within 1.3.", "film's_making": "The film is modelled by 8 cubic, periodic and stoichiometric cells of 162 atoms, with no surface and no hydrogen of their own. A learned potential cooled each from a melt, at 30 K/ps from 1,900 to 700 K, at no pressure. Most compositions were cooled more slowly, but those like this one then tend to crystallise. r²SCAN relaxed the cells to zero pressure, though a cube keeps a shear stress of about 1 GPa, and aged them: it put a vacancy (neutral, and +2) or a proton at each O, or a hydride beside each metal atom, relaxed, undid that and relaxed again, and kept any form that was over 0.04 eV lower with no O–O or metal–metal bond. A wider search can still find lower ones. A sputtered or ALD film isn't made so, and its structure may differ.", "known_errors": "Such a form is almost never the stable one, and many sites have none. Of about 2,100, 99% lay over the mean of the two neighbouring charges in HSE06, and a neutral H atom by 1.7 to 3.2 eV. In eight small radicals in r²SCAN, each element's largest principal values were on average within 3% of those of PySCF with all electrons. In another, whose spin lies in a p orbital of O, r²SCAN's isotropic part there was 50% too large, and HSE06's 4%. At a Zn with spin in its d shell, the core's term that is left out can exceed the isotropic coupling. In six defects' cells in r²SCAN, four k-points moved the largest isotropic coupling by at most 3%, though in three the gap closed, so a larger cell, which wasn't tried, might not hold the electron so. LAK's and HSE06's values are at r²SCAN's structure, and would differ at their own. No second code has repeated a film.", "lab_check": "Against the largest principal values at ten nuclei, of interstitial Zn in ZnSe, H in CaF₂, muonium in MgO and the radicals ZnH, GaO and InO, HSE06's median miss was 5%, with eight within 30%, which passes our bars of 15% and three quarters. r²SCAN's was 5%, and LAK's 6%. But the only Ga and In among them, in GaO and InO, were 46 and 68% too small in HSE06, 30 and 44% in r²SCAN, and 10 and 12% in LAK. We found no measured coupling of a vacancy, or in a film.", "series": "Hyperfine couplings: oxygen vacancies in amorphous In–Ga–Zn oxide (In:Ga:Zn = 1:1:2)", "cell": {"name": "cell 1, site 73", "atoms_with_no_defect": "In18 Ga18 Zn36 O90", "side_Å": 12.81, "film's_density_g/cm³": 5.67}, "charge": "+1", "metals_about_the_vacant_site_in_the_perfect_film": "In2Zn2", "atoms_within_4_Å_of_the_defect_or_described_below,_by_their_numbers_in_this_cell,_xyz_in_Å": "the vacant site: 0.00 0.00 0.00; In 11: -1.13 -0.82 -1.37; Zn 56: -0.44 -1.08 1.67; O 81: -0.69 0.81 2.23; In 16: -0.06 2.37 0.78; Zn 65: 2.39 -0.20 0.98; O 142: 1.25 -1.82 1.36; O 159: 2.00 1.74 1.05; O 133: -0.06 2.62 -1.37; O 156: -0.24 -0.15 -3.16; O 102: 0.13 -2.69 -1.89; O 74: -2.27 -1.51 1.92; O 103: -2.56 0.79 -2.09; O 150: 3.35 -0.29 -0.70; Zn 55: 0.33 1.75 -3.00; O 83: -2.18 2.72 0.43; Zn 52: -2.64 0.41 2.38; In 1: 1.22 -3.38 -0.17; O 97: -2.76 -2.15 -1.43; Zn 41: -2.11 3.00 -1.49; Zn 36: -3.46 -1.92 0.43; In 0: -2.09 0.31 -4.24", "electrons": "one more than O²⁻, OH⁻, H⁻ and H₂ need", "spin's_spread": {"r²SCAN": 0.035, "LAK": 0.034, "HSE06": 0.028}, "atom_with_the_most_spin_in_its_sphere": {"r²SCAN": "In 11", "LAK": "In 11", "HSE06": "In 11"}, "nuclei,_which_are_any_H_and_the_atoms_with_the_most_spin_or_contact_density": [{"nucleus": "¹¹⁵In of atom 11", "neighbours": "O at 2.10, 2.11, 2.27 and 2.31 Å; nearest metal Zn at 3.11 Å", "from_the_defect_Å": 1.95, "in_the_perfect_film": "O at 2.04, 2.07, 2.09, 2.24 and 2.25 Å; nearest metal Zn at 2.98 Å", "moved_from_there_Å": 0.14, "spin_in_s,_p_and_d": {"r²SCAN": "0.150 0.113 -0.001", "LAK": "0.160 0.119 -0.005", "HSE06": "0.174 0.111 0.002"}, "isotropic_coupling_MHz": {"r²SCAN": 4641, "LAK": 4797, "HSE06": 4882}, "principal_values_MHz": {"r²SCAN": [4529, 4532, 4863], "LAK": [4679, 4682, 5031], "HSE06": [4765, 4766, 5116]}}, {"nucleus": "¹⁷O of atom 97", "neighbours_(and_how_many_O_each_metal_has)": "Ga at 1.88 Å (4 O), Zn at 2.00 Å (4 O), In at 2.10 Å (4 O), Zn at 2.21 Å (5 O)", "from_the_defect_Å": 3.78, "in_the_perfect_film": "Ga at 1.89 Å (4 O), Zn at 1.99 Å (4 O), In at 2.07 Å (5 O), Zn at 2.29 Å (5 O)", "moved_from_there_Å": 0.07, "spin_in_s,_p_and_d": {"r²SCAN": "0.003 0.040 0.000", "LAK": "0.003 0.041 0.000", "HSE06": "0.004 0.041 0.000"}, "isotropic_coupling_MHz": {"r²SCAN": -26.5, "LAK": -28.8, "HSE06": -29.4}, "principal_values_MHz": {"r²SCAN": [-18.3, -18.5, -42.7], "LAK": [-21.0, -21.2, -44.2], "HSE06": [-20.9, -21.2, -46.0]}}, {"nucleus": "¹⁷O of atom 142", "neighbours_(and_how_many_O_each_metal_has)": "Zn at 1.88 Å (3 O), Zn at 2.02 Å (4 O), In at 2.18 Å (5 O), Zn at 2.19 Å (4 O)", "from_the_defect_Å": 2.6, "in_the_perfect_film": "Zn at 1.94 Å (4 O), Zn at 2.02 Å (4 O), Zn at 2.04 Å (4 O), In at 2.22 Å (6 O)", "moved_from_there_Å": 0.15, "spin_in_s,_p_and_d": {"r²SCAN": "0.003 0.040 0.000", "LAK": "0.003 0.042 0.000", "HSE06": "0.003 0.036 0.000"}, "isotropic_coupling_MHz": {"r²SCAN": -23.1, "LAK": -24.3, "HSE06": -23.2}, "principal_values_MHz": {"r²SCAN": [-15.3, -15.4, -38.6], "LAK": [-16.7, -16.8, -39.5], "HSE06": [-15.8, -16.0, -37.8]}}, {"nucleus": "⁶⁷Zn of atom 56", "neighbours": "O at 1.88, 1.90 and 1.99 Å; nearest metal Zn at 2.75 Å", "from_the_defect_Å": 2.03, "in_the_perfect_film": "O at 1.93, 1.94, 2.00 and 2.07 Å; nearest metal Zn at 2.78 Å", "moved_from_there_Å": 0.07, "spin_in_s,_p_and_d": {"r²SCAN": "-0.003 0.011 0.022", "LAK": "-0.005 0.010 0.023", "HSE06": "-0.001 0.012 0.018"}, "isotropic_coupling_MHz": {"r²SCAN": -14.3, "LAK": -21.6, "HSE06": -8.2}, "principal_values_MHz": {"r²SCAN": [-5.6, -15.9, -21.5], "LAK": [-12.3, -23.4, -29.1], "HSE06": [0.3, -10.1, -14.8]}}, {"nucleus": "¹¹⁵In of atom 0", "neighbours": "O at 2.06, 2.15, 2.19, 2.23, 2.25 and 2.34 Å; nearest metal Zn at 3.01 Å", "from_the_defect_Å": 4.73, "in_the_perfect_film": "O at 2.06, 2.17, 2.18, 2.22, 2.25 and 2.30 Å; nearest metal Zn at 3.00 Å", "moved_from_there_Å": 0.06, "spin_in_s,_p_and_d": {"r²SCAN": "0.002 0.000 0.000", "LAK": "0.002 0.000 0.001", "HSE06": "0.002 0.000 0.000"}, "isotropic_coupling_MHz": {"r²SCAN": 54.2, "LAK": 43.5, "HSE06": 51.0}, "principal_values_MHz": {"r²SCAN": [53.7, 53.8, 55.3], "LAK": [42.9, 43.3, 44.4], "HSE06": [50.4, 50.5, 52.2]}}, {"nucleus": "¹¹⁵In of atom 16", "neighbours": "O at 2.13, 2.16, 2.18, 2.18 and 2.23 Å; nearest metal Zn at 2.92 Å", "from_the_defect_Å": 2.5, "in_the_perfect_film": "O at 2.10, 2.16, 2.17, 2.18 and 2.25 Å; nearest metal Zn at 3.02 Å", "moved_from_there_Å": 0.39, "spin_in_s,_p_and_d": {"r²SCAN": "-0.001 -0.001 0.001", "LAK": "-0.001 -0.001 0.001", "HSE06": "-0.001 0.000 0.001"}, "isotropic_coupling_MHz": {"r²SCAN": -26.6, "LAK": -30.7, "HSE06": -20.4}, "principal_values_MHz": {"r²SCAN": [-25.0, -27.1, -27.7], "LAK": [-29.4, -31.0, -31.8], "HSE06": [-18.2, -21.2, -21.8]}}], "ESR_pattern's_standard_deviation_mT": {"whole": {"r²SCAN": 476.6, "LAK": 492.6, "HSE06": 501.3}, "without_the_nucleus_that_adds_most": {"r²SCAN": 6.8, "LAK": 6.3, "HSE06": 6.3}}, "run_times": ["r²SCAN single point with spin, and hyperfine couplings, in VASP (161 atoms): 2,709 s on 16 vCPUs (AMD EPYC).", "LAK single point with spin, and hyperfine couplings, in VASP (161 atoms): 1,951 s on 16 vCPUs (Intel Xeon).", "HSE06 single point with spin, and hyperfine couplings, in VASP (161 atoms): 5,460 s on 32 vCPUs (Intel Xeon)."]}